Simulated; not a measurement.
{"property": "migration barrier of a dopant or an impurity", "host": "ZnTe", "host_structure": "zinc-blende", "guest": "Sb", "defect": "interstitial Sb", "charge": 1, "unpaired_electrons": 0, "choice_of_charge": "A rough first look in r²SCAN tried the charges +3, +1, 0 and −1. This one was taken as the lowest of those over part of the gap. It needn't be the stable one at a given Fermi level.", "definition": "The highest point of the lowest path that was found on which the guest can travel without end in at least one direction, counted from the defect's lowest form (a form is a relaxed local minimum), at a fixed charge and spin. As for diffusion in equilibrium, the path needn't pass through that form, though a guest that starts there has to get out of it first. The guest may take a host atom's site while that atom stays beside it (within 3.3 Å for the lowest form, unless the path has a lower one, and about 4.7 Å on the way, or 0.3 Å more in the larger cell). It leaves out the energy to form the defect, and any trapping at others.", "method": "Plane-wave PAW DFT in our DFT code, on the host's r²SCAN lattice, with the supercell fixed and all atoms free. Forms were relaxed from many starts and joined by climbing-image elastic bands, in r²SCAN at 420 eV, in 64 sites with 2×2×2 k-points. The search then went on from its low forms and hops in 128 sites with one mean-value k-point. In all it took 94 relaxations and 64 bands in r²SCAN. r²SCAN's barrier is from single points on the deciding structures, at 520 eV with 2×2×2 k-points. HSE06's adds to each of those the change from r²SCAN to HSE06 in the 64-site cell, where both relaxed the forms and the bands. HSE06 had no search of its own. The barrier has no spin polarisation. Single points at 420 eV, with the searches' k-points, then tested the lowest form and the highest saddle against r²SCAN's triplet and, if that lay under 2.5 eV above, against a start with opposite spins. Warnings about magnetism can come from those. A charged cell has a uniform background, and no correction, which would nearly cancel in a barrier. There is no zero-point, thermal, spin–orbit or added dispersion term.", "known_errors": "Against measured barriers of interstitials, r²SCAN missed 13 in covalent semiconductors, mostly silicon, by 0.11 eV on average (at worst 0.75 too low); 5 of H, Li and He in TiO₂, SnO₂ and In₂O₃ by 0.42 eV on average (at worst 1.15 too low); and 10 loosely measured ones, most in nitrides, by 0.43 eV on average (at worst 1.15 too low). HSE06 did about as well. None was of a halogen or in HfO₂, ZrO₂ or Al₂O₃, and a measured barrier can include trapping or be along a harder direction. The search can miss a lower form or path. A second one, with other random starts and twice the effort, moved 3 of 97 barriers by over 0.1 eV. VASP, on the same structures, came within 0.02 eV of 18 r²SCAN barriers of closed-shell defects in hosts with a gap, on average, and 0.11 at worst.", "migration_barrier_eV": {"r2SCAN": 0.66, "HSE06": 0.7}, "r2SCAN_barrier_is_for_travel": "in all three dimensions", "directions": {"about": "These are r²SCAN's as relaxed, and those by extent count from form A. Directions and planes are in the conventional cell, and stand for their equivalents, which together may span more dimensions than one path does. All but the lowest had a lighter search, and so are upper bounds.", "r2SCAN_barriers_by_extent_of_travel_eV": {"in all three dimensions": 0.67}}, "path": {"about": "Structures and energies here are r²SCAN's as relaxed, before the final single points, and energies count from form A. A letter stands for all of a form's copies by symmetry, and a hop may be taken either way. Up to five of the lowest forms are listed, with those on the path. Other atoms than those named may lie well off their sites.", "forms": {"A": {"r2SCAN_energy_eV": 0.0, "is": "Sb between the sites. Nearest to the guest are 1 Zn at 2.48 Å and 2 Te at 2.81 to 2.83 Å."}, "B": {"r2SCAN_energy_eV": 0.45, "is": "Sb 0.5 Å from a site of Te, with a displaced Te atom 2.8 Å from it. Nearest to the guest are 3 Zn at 2.58 to 2.62 Å and 1 Te at 2.77 Å."}, "C": {"r2SCAN_energy_eV": 0.58, "is": "Sb between the sites. Nearest to the guest are 1 Zn at 2.56 Å, 1 Te at 2.75 Å, 2 Te at 2.99 to 3.06 Å and 1 Zn at 2.99 Å."}}, "hops": [{"hop": 1, "between": ["A", "A"], "largest_moves": "Sb by 1.7 Å", "r2SCAN_energies_along_it_eV": [0.01, 0.07, 0.39, 0.43, 0.48, 0.46, 0.39, 0.13, 0.05]}, {"hop": 2, "between": ["C", "A"], "largest_moves": "Sb by 1.3 Å", "r2SCAN_energies_along_it_eV": [0.58, 0.58, 0.56, 0.34, 0.1, 0.0]}, {"hop": 3, "between": ["C", "A"], "largest_moves": "Sb by 2.1 Å", "r2SCAN_energies_along_it_eV": [0.58, 0.6, 0.66, 0.67, 0.65, 0.52, 0.42, 0.18, 0.04], "is_the_highest": true}], "a_sequence_of_hops_that_repeats": [1, 2, 3], "at_the_highest_saddle": "Nearest to the guest are 2 Zn at 2.59 to 2.71 Å, 1 Te at 2.65 Å and 1 Zn at 3.13 Å."}, "r2SCAN_as_relaxed_by_sites_in_the_supercell_eV": {"64": 0.67, "128": 0.67, "64, for the larger cell's form and saddle": 0.68}, "structures": {"about": "The cells are the host's r²SCAN ones. The atoms are those within 4.5 Å of the guest, in Å from it, as r²SCAN relaxed them. The saddle needn't lie beside the lowest form.", "space_group": "F-43m (216)", "conventional_cell_ang": [[6.114, 0.0, 0.0], [0.0, 6.114, 0.0], [0.0, 0.0, 6.114]], "supercell_ang": [[0.0, 12.227, 12.227], [12.227, 0.0, 12.227], [12.227, 12.227, 0.0]], "lowest_form": ["Sb 0.00 0.00 0.00", "Zn 0.78 -0.72 2.24", "Te -0.89 -2.54 -0.83", "Te 2.56 0.94 -0.74", "Zn -2.37 -0.73 -2.18", "Zn -2.18 2.28 1.11", "Zn 0.82 2.44 -2.15", "Te -0.90 1.05 3.17", "Te -0.72 0.81 -3.59", "Te -3.73 0.76 -0.44", "Te -0.67 3.83 -0.44"], "highest_saddle": ["Sb 0.00 0.00 0.00", "Zn 0.73 -2.19 -1.19", "Te -2.22 -0.12 1.45", "Zn 0.87 1.33 2.19", "Zn -2.79 1.11 -0.90", "Te -0.82 2.40 -2.23", "Te 2.34 -0.54 -2.51", "Te 2.41 2.76 0.66", "Zn 3.76 1.05 -0.88", "Zn 0.69 0.94 -3.94", "Te 2.08 -3.52 0.65", "Zn 0.69 4.11 -0.79", "Te 2.11 -0.48 3.67", "Zn -2.84 -2.42 2.47"]}, "warnings_in_any_run_including_those_set_aside": {"cutoff_below_recommended": "The cutoff of 420 eV is below the recommended 500 eV.", "neb_end_point": "The first end point has a residual force of 0.284 eV/Å, so the barrier from this end point is underestimated.", "barrier_in_doubt": "The path is highest at an end point, so it has no barrier, to the accuracy of force_tolerance.", "lost_moment": "An atom or the cell lost its initial magnetic moment."}, "run_times": ["a first look at one charge, with several r²SCAN relaxations side by side, in our DFT code (65 atoms): 1,521 s on 16 vCPUs (AMD EPYC).", "a stretch of the search, which is many r²SCAN relaxations and elastic bands, in our DFT code, 9 runs (65 to 129 atoms): 3,532 to 7,144 s each on 16 vCPUs (AMD EPYC).", "r²SCAN single point, in our DFT code, 2 runs (65 atoms): 78 to 88 s each on 16 vCPUs (AMD EPYC).", "r²SCAN single point, at the higher cutoff and on the finer mesh, in our DFT code, 5 runs (129 atoms): 191 to 254 s each on 16 vCPUs (AMD EPYC, Intel Xeon).", "relaxations in r²SCAN and then in HSE06, in our DFT code (65 atoms): 398 s on 16 vCPUs (AMD EPYC).", "elastic bands in r²SCAN and then in HSE06, with their ends' relaxations, in our DFT code, 4 runs (65 atoms): 1,070 to 2,036 s each on 32 vCPUs (AMD EPYC).", "HSE06 single point, in our DFT code (65 atoms): 406 s on 16 vCPUs (AMD EPYC).", "r²SCAN single points that test a closed shell against spin-polarised states, in our DFT code (129 atoms): 517 s on 16 vCPUs (AMD EPYC).", "r²SCAN and HSE06 single points that test a closed shell against spin-polarised states, in our DFT code, 2 runs (65 atoms): 2,748 to 2,905 s each on 16 vCPUs (AMD EPYC)."]}